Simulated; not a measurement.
{"formula": "Ba2NiPt4Sb3", "space_group": "P-4m2", "property": "plasma frequency and Fermi velocity", "method": {"name": "r²SCAN", "program": "The DFT code and BoltzTraP2 26.3.1", "known_error": "In our tests on 28 metals, its plasma frequencies missed the measured ones by 13% in the median and were mostly too high, most of all in the magnets Fe and FeSn, at 1.7 and 2.6 times the measured."}, "notes": ["BoltzTraP2 interpolated the bands from 4060 irreducible k-points. The sums over the Fermi surface are at 300 K, without spin–orbit coupling, averaged over magnetic domains. The plasma frequency is Drude's, unscreened. All electrons are taken to have one mean free path λ, which isn't calculated. Correlations that make electrons heavier are left out.", "These are the figures of the magnetic order that is given, and can change much with that order.", "The remaining notes are on the crystal's structure and ground state.", "r²SCAN can give a metal moments that are too large, or that the real one lacks, and can choose the wrong order."], "caution": "The crystal's structure or ground state is in some doubt; see the notes after the results.", "structure": {"cell": {"a": 4.7, "c": 10.459}, "sites": [["Ba", "2g", 0, 0.5, 0.2445], ["Ni", "1a", 0, 0, 0], ["Pt", "1c", 0.5, 0.5, 0.5], ["Pt", "1d", 0, 0, 0.5], ["Pt", "2g", 0, 0.5, 0.8863], ["Sb", "1b", 0.5, 0.5, 0], ["Sb", "2g", 0, 0.5, 0.6274]], "relaxed_in": "r²SCAN", "starting_structure": "a calculated one from the Alexandria database"}, "values": {"plasma_frequency_eV": 2.95, "rms_fermi_velocity_1e5_m_per_s": 4.17, "resistivity_times_mean_free_path_1e-16_ohm_m2": 25.7, "lowest_plasma_frequency_eV": 1.41, "highest_plasma_frequency_eV": 3.48, "resistivity_times_mean_free_path_along_best_axis_1e-16_ohm_m2": 19.0, "resistivity_times_mean_free_path_along_worst_axis_1e-16_ohm_m2": 85.7}, "ground_state": {"method": "r²SCAN", "program": "dft", "energy_above_hull_meV_per_atom": 60, "magnetic_order": "antiferromagnetic"}, "notes_on_the_results": {"notes": ["The plasma frequency is 3.48 eV in the ab plane and 1.41 along c, with a root mean square of 2.95. On their own k-mesh, these sums have 0.44 states per eV and atom at the Fermi level.", "The resistivity times λ is 19.0 × 10⁻¹⁶ Ω m² in the ab plane and 85.7 along c, with a harmonic mean of 25.7.", "The remaining notes are on the crystal's structure and ground state.", "In its magnetic order, a distortion shifts atoms by up to 0.04 Å, which is averaged out in the structure that is given."]}, "run_times": {"this_property": ["r²SCAN single point with band energies, 27 runs (20 atoms, 216 k-points, spin-polarised): from 2.4 min (bands at 36 k-points) to 12 min (bands at 320 k-points) on 16 vCPUs, summing to 2.5 h.", "BoltzTraP2, band interpolation and Boltzmann transport, 5 runs (20 atoms, 22 bands): from 3 s (36 irreducible k-points) to 15 s (1,439 irreducible k-points) on 4 vCPUs (Intel Xeon), summing to 35 s.", "BoltzTraP2, band interpolation and Boltzmann transport (20 atoms, 22 bands, 4,060 irreducible k-points): 62 s on 32 vCPUs (AMD EPYC).", "Together these used 41 vCPU-hours."]}}